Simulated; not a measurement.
{"formula": "K4ScPu3S8", "space_group": "R-3m", "property": "magnetic ground state among collinear orders", "method": {"name": "r²SCAN+rVV10", "program": "dft", "known_error": "On compounds of Ce, Yb and the actinides in our tests, it told rightly whether a magnet has a net moment or is an antiferromagnet in 29 of 41, and gave moments to 30 of 43 that have no magnetic order."}, "notes": ["The moments are spins alone, and a site's is that within a sphere whose radius is about 0.4 of its atom's shortest bond.", "A label such as S1 counts that element's sites, in the structure's order.", "The values with spin–orbit coupling rest on a further run, with no atom moved and the spins started along c. All the others leave it out. A small change in an actinide's spin doesn't show that the coupling matters little.", "A partly filled 5f shell has several states in r²SCAN, and a calculation can end in one that is up to 0.1 eV per atom above the lowest, with another gap and another ranking of the magnetic orders.", "The moments on plutonium are the spins alone, without the orbital moment, which opposes the spin and is usually as large or larger. The real moments on plutonium, and their order, may be quite different, or they may vanish. With five 5f electrons plutonium's real moment is about 1 μB at most, and with six it is zero, so a larger spin here doesn't mean a larger real moment.", "r²SCAN puts the filled 5f levels of plutonium too high and the empty ones too low, so the real gap may be much wider than r²SCAN's.", "With spin–orbit coupling a gap in r²SCAN+rVV10 is usually too narrow, so it needn't be nearer the real one than the gap without."], "caution": "Some of these results are doubtful; see the notes after them.", "structure": {"cell": {"a": 8.109, "c": 21.7}, "sites": [["K", "3a", 0, 0, 0], ["K", "9e", 0.5, 0, 0], ["Sc", "3b", 0, 0, 0.5], ["Pu", "9d", 0.5, 0, 0.5], ["S", "6c", 0, 0, 0.2365], ["S", "18h", 0.1588, 0.8412, 0.5668]], "relaxed_in": "r²SCAN+rVV10", "starting_structure": "a calculated one from the Alexandria database"}, "values": {"magnetic_order": "ferromagnetic", "kind_of_order_is_decided_in_this_method": false, "net_moment_μB_per_formula_unit": 15.0, "magnetisation_T": 0.42, "site_moments_μB": {"Sc": 0.04, "Pu": 4.72, "S1": -0.07, "S2": -0.05}, "with_spin_orbit": {"sizes_of_spin_moments_μB": {"Pu": 4.54}, "net_spin_moment_μB_per_formula_unit": 14.54}, "without_it_on_the_same_k_points": {"sizes_of_spin_moments_μB": {"Pu": 4.72}, "net_spin_moment_μB_per_formula_unit": 15.0}, "list_of_orders": [{"order": "parallel spins", "energy_meV_per_magnetic_atom": 0}, {"order": "spins opposed in none of the Pu–Pu pairs at 4.05 Å and all at 7.60 Å", "energy_meV_per_magnetic_atom": 0.2}, {"order": "spins opposed in 1/3 of the Pu–Pu pairs at 4.05 Å and 5/6 at 7.60 Å", "energy_meV_per_magnetic_atom": 14.5}, {"order": "spins opposed in 1/3 of the Pu–Pu pairs at 4.05 Å and 2/3 at 7.60 Å", "energy_meV_per_magnetic_atom": 14.6}]}, "ground_state": {"method": "r²SCAN+rVV10", "program": "dft", "energy_above_hull_meV_per_atom": 8}, "notes_on_the_results": {"notes": ["By their coarse meshes of k-points, the list's energies can be several meV off.", "The magnetic order is undecided, since the lowest states are too close to rank with confidence. One of them has opposed spins and no net moment, and the values are for another.", "This is the lowest state found from seven collinear starts. The list's distances and energies, per Pu, are from rougher runs with fewer k-points, on the structure relaxed from parallel spins. With the full k-points, and relaxed only where that promised a gain, the best other state lies 0.2 meV per Pu higher. The list leaves out further states, from +26 up."]}}